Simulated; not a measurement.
{"formula": "C7H6Cl4N2O2", "space_group": "Cc", "property": "relaxed structure and formation energy", "method": {"name": "r²SCAN+rVV10", "program": "dft", "known_error": "On molecular and organic crystals with hydrogen in our tests, none with a Hubbard U, it put 14 formation energies 0.1 eV per atom below their measured enthalpies, and made volumes 5% too small, on average. Its competing phases and elements may have used any of our builds. Put on one zero, their energies agreed within 0.13 meV per atom in nine of ten, but about one magnetic run in fifty ended in another state."}, "notes": ["The hull is built from a list of measured and predicted phases of these elements, in the same method. Most of those were relaxed by a learned potential and then loosely by DFT, which in a few left the potential's cell as it was.", "The formation energy leaves out zero-point energy, which matters with so much hydrogen, and in our tests those of compounds rich in N–H bonds lay 0.06 to 0.19 eV per atom below their measured enthalpies.", "The cohesive energy is relative to free atoms, and not to free molecules.", "An organic compound can lie far above the hull and still keep, since its bonds change only over high barriers.", "The groups are judged by their atoms' distances, and leave out bonds to metals.", "A label such as C1 counts that element's sites, in the structure's order.", "The formation energy is relative to graphite, H₂ molecules, O₂ molecules, N₂ molecules and Cl₂ molecules.", "Our list of phases has no other structure of this formula, so none was compared.", "In a crystal of molecules, the gap in r²SCAN+rVV10 was typically 35 to 45% narrower than by G₀W₀ in our tests."], "structure": {"cell": {"a": 5.551, "b": 17.193, "c": 11.275, "beta": 92.46}, "sites": [["C", "4a", 0, 0.0972, 0], ["C", "4a", -0.0128, 0.3891, 0.9538], ["C", "4a", 0.0767, 0.3786, 0.0713], ["C", "4a", 0.112, 0.3606, 0.8614], ["C", "4a", 0.2913, 0.3411, 0.0919], ["C", "4a", 0.3317, 0.3205, 0.884], ["C", "4a", 0.3639, 0.3242, 0.4699], ["H", "4a", 0.0665, 0.2196, 0.518], ["H", "4a", 0.0443, 0.3667, 0.7705], ["H", "4a", 0.1122, 0.2423, 0.3207], ["H", "4a", 0.3722, 0.3314, 0.1798], ["H", "4a", 0.3187, 0.0802, 0.4372], ["H", "4a", 0.3965, 0.2923, 0.7135], ["O", "4a", 0.2798, 0.2894, 0.5568], ["O", "4a", 0.3604, 0.3041, 0.3648], ["N", "4a", 0.4126, 0.3138, -0.0011], ["N", "4a", 0.461, 0.2899, 0.7995], ["Cl", "4a", 0.3071, 0.1228, 0.0347], ["Cl", "4a", 0.3788, 0.4512, 0.6228], ["Cl", "4a", 0.4138, 0.0887, 0.688], ["Cl", "4a", 0.4866, 0.4668, 0.3764]], "relaxed_in": "r²SCAN+rVV10", "before_relaxation": {"source": "a measured one from the Crystallography Open Database", "space_group": "Cc", "cell": {"a": 5.643, "b": 17.512, "c": 11.323, "beta": 94.36}, "sites": [["C", "4a", 0, 0.099, 0], ["C", "4a", 0.0078, 0.3884, 0.9511], ["C", "4a", 0.0888, 0.3759, 0.0679], ["C", "4a", 0.1272, 0.3619, 0.8628], ["C", "4a", 0.2898, 0.3371, 0.0916], ["C", "4a", 0.3381, 0.3198, 0.8864], ["C", "4a", 0.363, 0.3246, 0.4737], ["H", "4a", 0.0241, 0.2195, 0.5144], ["H", "4a", 0.0709, 0.3713, 0.7848], ["H", "4a", 0.0801, 0.2399, 0.3214], ["H", "4a", 0.3469, 0.3284, 0.1697], ["H", "4a", 0.368, 0.0843, 0.434], ["H", "4a", 0.4001, 0.2925, 0.7327], ["O", "4a", 0.2798, 0.2935, 0.5594], ["O", "4a", 0.3557, 0.3033, 0.3709], ["N", "4a", 0.4103, 0.3103, 0.0017], ["N", "4a", 0.4611, 0.2906, 0.8054], ["Cl", "4a", 0.2972, 0.1234, 0.042], ["Cl", "4a", 0.385, 0.4526, 0.6154], ["Cl", "4a", 0.428, 0.0923, 0.6813], ["Cl", "4a", 0.4954, 0.4601, 0.3756]]}}, "values": {"formation_energy_eV_per_atom": -0.342, "energy_above_hull_meV_per_atom": 207, "cohesive_energy_eV_per_atom": 4.56, "band_gap_eV": 2.96, "gap_is_direct": false, "least_direct_gap_eV": 2.97, "density_g_per_cm3": 1.8, "volume_Å3_per_atom": 12.8, "magnetic_order": "none", "covalent_groups_of_non_metals_per_formula_unit": {"C2Cl3O2": 1, "C5H6ClN2": 1}, "dimensions_of_bonding": 0, "is_polar": true, "nearest_neighbours_Å": {"H–N": 1.02, "C–H": 1.08, "C–O": 1.23, "C–N": 1.33, "C–C": 1.37, "C–Cl": 1.72}, "neighbours": {"C1": "1 C at 1.58 Å and 3 Cl (1 at 1.77, 1 at 1.78 and 1 at 1.79 Å)", "C2 and C4": "1 H at 1.08 Å and 2 C at 1.37 to 1.41 Å (C–C–C 120°)", "C3": "2 C at 1.37 and 1.41 Å (119° apart) and 1 Cl at 1.72 Å", "C5": "1 H at 1.08 Å, 1 N at 1.35 Å and 1 C at 1.37 Å (N–C–C 119°)", "C6": "2 N at 1.33 and 1.36 Å and 1 C at 1.41 Å", "C7": "2 O at 1.23 and 1.26 Å (129° apart) and 1 C at 1.58 Å", "H1": "1 N at 1.04 Å, facing 1 O at 1.73 Å (N–H···O 168°)", "H2, H4 and H5": "1 C at 1.08 Å", "H3 and H6": "1 N at 1.02 to 1.03 Å, facing 1 O at 1.79 to 1.86 Å (N–H···O 175 to 176°)", "O1 and O2": "1 C at 1.23 to 1.26 Å", "N1": "1 H at 1.04 Å and 2 C at 1.35 and 1.36 Å (C–N–C 124°)", "N2": "2 H at 1.02 and 1.03 Å (120° apart) and 1 C at 1.33 Å", "Cl1, Cl2, Cl3 and Cl4": "1 C at 1.72 to 1.79 Å"}, "lowest_mixture_of_other_formulas": [{"formula": "NH4Cl", "space_group": "P-43m", "share_of_atoms": 0.429, "formation_energy_eV_per_atom": -0.706, "structure_is_from": "the Materials Project"}, {"formula": "C", "share_of_atoms": 0.246}, {"formula": "C2Cl6", "space_group": "Pnma", "share_of_atoms": 0.159, "formation_energy_eV_per_atom": -0.301, "structure_is_from": "the Materials Project"}, {"formula": "CO2", "space_group": "Pa-3", "share_of_atoms": 0.143, "formation_energy_eV_per_atom": -1.384, "structure_is_from": "the Materials Project"}, {"formula": "N2", "space_group": "P4_2/mnm", "share_of_atoms": 0.024, "formation_energy_eV_per_atom": -0.047, "structure_is_from": "the Materials Project"}], "energy_above_that_mixture_meV_per_atom": 207}, "measured": ["Measured at 295 K: a = 5.643 Å, b = 17.512 Å, c = 11.323 Å and β = 94.36° (Acta Crystallographica C, 2009; COD 2017195). The relaxed volume is 3.6% smaller. In the measured cell, the relaxed fractional coordinates put every atom but H within 0.13 Å of its measured place, and every H within 0.28 Å. A measured place of H is often rough, above all where it was found with X-rays, which hardly see H and put it too near the atom that it is bonded to. One C atom's 2 nearest C in the measured crystal lie at a mean of 1.36 Å, and in the relaxed one the same atoms lie at a mean of 1.39 Å. Either the calculation or the measurement may be at fault, since published coordinates are often much less sure than the cell.", "Measured: volume 13.28 Å³/atom (295 K, diffraction)."], "notes_on_the_results": {"notes": ["DFT reaches this structure both by itself and after a learned potential has taken the relaxation's first steps. No distortion of lower symmetry was looked for, except any that an order of spins or orbitals brings, so the crystal may be unstable against one.", "The strongest bonds, judged by their lengths, form separate C₅H₆N₂Cl and C₂O₂Cl₃ groups, and the shortest contact between those is H–O at 1.73 Å. Between atoms other than H it is O–N at 2.76 Å.", "No moments survive from a start with parallel spins.", "The band gap is indirect, from a point near k = (0.52, 0, −0.33) to the zone-boundary point k = (0.5, 0.5, 0). At their nearest, the two edges' k-points lie 0.26 Å⁻¹ apart. The least direct gap lies at a point near k = (0.52, 0, −0.17). Here k is in the reciprocal axes of the conventional cell."]}, "run_times": {"relaxation_and_ground_state": ["The learned potential PET-MAD, first guess at the structure, which DFT may not use (42 atoms): 21 s on 4 vCPUs (Intel Xeon).", "r²SCAN+rVV10 single point, 2 runs (42 atoms, 16 k-points, spin-polarised): 12 to 20 s each on 16 vCPUs (AMD EPYC).", "r²SCAN+rVV10 relaxation, 4 runs (42 atoms): from 13 s (12 k-points, 9 steps) to 56 s (96 k-points, 2 steps) on 16 vCPUs, summing to 2.0 min.", "r²SCAN+rVV10 single point with band energies, 2 runs (42 atoms, 16 k-points): 15 s (bands at 29 k-points) and 22 s (bands at 61 k-points) on 16 vCPUs (AMD EPYC).", "Together these used 53 vCPU-minutes."]}}